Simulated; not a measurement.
{"film": "amorphous In–Ga–Zn oxide (In:Ga:Zn = 3:2:1)", "defect": "two H in an oxygen vacancy", "method": "Plane-wave PAW DFT in VASP 6.6.1, with the potentials In_d, Ga_d_GW, Zn, O and H, at 450 eV, in a periodic amorphous cell of about 72 metal atoms, made self-consistent at the one k-point (¼, ¼, ¼). Each run begins with a rough one in PBEsol, which in a charged cell gives a BRMIX warning, as it starts from neutral atoms. Every run is a single point at a structure that r²SCAN relaxed in our DFT code, in a cell that a learned potential had quenched. A defect's structure is a minimum from a search about one site. It needn't be the lowest there, nor its charge the stable one. The cell has one defect for about 100 O, and a uniform background cancels any charge. Its O are matched to the perfect film's by the least movement, which also names any vacant site, and a distance from the defect is from the nearest of that site and its H. r²SCAN and LAK are meta-GGAs, and HSE06 is a screened hybrid. A quadrupole coupling, as NMR sees it, is C_Q = eQV_zz/h, where V_zz is the largest principal value in size of the electric field gradient at the nucleus, with the atoms at rest and no spin. η is that tensor's asymmetry, from 0 to 1, and near 1 the sign of C_Q means little. Q is 2.85783 for ²H, −25.58 for ¹⁷O, 772 for ¹¹⁵In, 107 for ⁷¹Ga and 122 for ⁶⁷Zn, in mb (Pyykkö, Mol. Phys. 116, 1328, 2018), the last good to 8%. The cores are frozen, so their polarisation is left out. The atoms described are any H, any hydroxyl's O, the nearest metal to any H on metal and, where electrons are trapped, the nearby metal or pair of metals whose spheres gain most s electrons in r²SCAN. Beside an H, those must also match the metals that hold the electrons in our DFT code. If that leaves no O or no metal, the most changed one is added, which is that within 4 Å whose 1s level the defect moves most, up or down. In, Ga and Zn count as bonded to O within 2.65, 2.35 and 2.5 Å, and to H within 2.45, 2.2 and 2.25, and H to O within 1.3.", "film's_making": "The film is modelled by 8 cubic, periodic and stoichiometric cells of 174 atoms, with no surface and no hydrogen of their own. A learned potential cooled each from a melt, at 10 K/ps from 1,900 to 700 K, at no pressure. r²SCAN relaxed the cells to zero pressure, though a cube keeps a shear stress of about 1 GPa, and aged them: it put a vacancy (neutral, and +2) or a proton at each O, or a hydride beside each metal atom, relaxed, undid that and relaxed again, and kept any form that was over 0.04 eV lower with no O–O or metal–metal bond. A wider search can still find lower ones. A sputtered or ALD film isn't made so, and its structure may differ.", "known_errors": "Against PySCF's r²SCAN with all electrons in 11 small molecules, the gradients at In, Ga and Zn were on average 10 to 12% too small with the usual potentials, and 2 to 4% with semicore ones, which free the next s and p shells. With either they were about 4% too small at O, and 3% too large at H. In four cells of amorphous InGaZnO₄, semicore potentials raised In's by 10%, Ga's by 9% and Zn's by 4%. No value here is corrected for that. In five defects' cells with the usual potentials, a cutoff of 600 eV or four k-points moved an element's in r²SCAN by under 1% on average. No larger cell was tried, and no second code has repeated a film.", "lab_check": "Against seven measured couplings of Zn, Ga and O in crystalline oxides and hydroxides, r²SCAN's median miss was 20%, which misses our bar of 15%, LAK's 20% and HSE06's 18%. r²SCAN's were 20 to 26% too small at three Ga, 43% at the one Zn, and up to 17% too large at three O. With semicore potentials, which we tried afterwards, its median miss was 18%. We found none at In or H, or in a film.", "series": "Quadrupole couplings: pairs of H in oxygen vacancies in amorphous In–Ga–Zn oxide (In:Ga:Zn = 3:2:1)", "cell": {"name": "cell 3, site 141", "atoms_with_no_defect": "In36 Ga24 Zn12 O102", "side_Å": 12.99, "film's_density_g/cm³": 6.15}, "charge": "0", "hydrogen_is": "two H on metals", "metals_about_the_vacant_site_in_the_perfect_film": "In2GaZn", "atoms_within_4_Å_of_the_defect_or_described_below,_by_their_numbers_in_this_cell,_xyz_in_Å": "the vacant site: 1.26 -3.83 -1.84; H 173: 0.00 0.00 0.00; H 174: 1.31 -3.92 -2.37; Ga 53: 2.62 -3.71 -3.35; Zn 67: -0.39 -3.84 -2.01; Ga 43: 1.32 1.02 -0.60; In 28: -1.68 -0.71 -0.33; O 159: 0.92 -4.30 0.28; O 96: 2.08 -0.76 -0.69; O 98: 0.58 2.32 0.62; O 161: -0.63 -4.86 -3.71; O 145: 3.85 -4.56 -2.29; Zn 68: -0.57 1.64 2.01; O 152: -2.27 0.72 1.19; O 144: 0.66 0.98 -2.44; O 97: 2.95 -1.88 -3.12; O 131: -1.25 -1.98 1.41; In 16: 2.02 -2.55 0.49; O 163: -0.71 -1.89 -2.25; In 26: 1.69 -6.20 -0.39; O 134: -2.08 1.03 -1.60; O 100: 0.98 -2.55 -4.86; O 143: 2.76 -4.65 -4.92; In 11: 0.91 -1.02 -3.26; O 111: 2.13 5.95 -2.29; Ga 56: -0.35 -1.36 2.94; O 86: -1.73 -4.40 -0.66; O 148: 3.99 -2.56 -0.53; Ga 48: -0.44 -3.67 -5.16; Ga 46: -0.83 2.28 -2.31; O 165: 1.35 -1.91 2.41; O 137: -0.28 6.16 -1.10; O 129: -0.90 0.31 3.42; O 112: 2.88 2.03 -0.82; O 106: 2.80 1.34 2.16; In 22: -2.85 2.49 0.36; Zn 62: 4.20 -6.43 -2.54; Ga 58: 3.76 -0.94 -1.53; In 21: 0.13 5.42 -3.05; O 87: -3.32 -1.73 -1.18; O 136: 3.62 -6.17 0.35", "about_this_form": ["The film doesn't go back once this defect is undone, so its changes include a lasting rearrangement."], "nuclei": [{"nucleus": "²H of atom 173", "is": "an H on metal", "neighbours_(and_how_many_O_each_metal_has)": "Ga at 1.78 Å (4 O), In at 1.85 Å (5 O); nearest O at 2.32 and 2.47 Å", "C_Q_MHz": {"r²SCAN": 0.07, "LAK": 0.072, "HSE06": 0.072}, "η": {"r²SCAN": 0.11, "LAK": 0.11, "HSE06": 0.12}}, {"nucleus": "²H of atom 174", "is": "an H on metal", "neighbours_(and_how_many_O_each_metal_has)": "Ga at 1.65 Å (3 O), Zn at 1.75 Å (3 O); nearest O at 2.54 and 2.62 Å", "C_Q_MHz": {"r²SCAN": 0.087, "LAK": 0.089, "HSE06": 0.09}, "η": {"r²SCAN": 0.07, "LAK": 0.08, "HSE06": 0.07}}, {"nucleus": "¹⁷O of atom 159", "is": "the most changed O within 4 Å", "neighbours_(and_how_many_O_each_metal_has)": "In at 2.08 Å (5 O), In at 2.16 Å (5 O), In at 2.34 Å (6 O)", "from_the_defect_Å": 2.19, "in_the_perfect_film": "In at 2.15 Å (6 O), In at 2.19 Å (6 O), In at 2.24 Å (6 O), In at 2.56 Å (6 O)", "moved_from_there_Å": 0.63, "in_the_perfect_film_in_r²SCAN": {"C_Q_MHz": 3.61, "η": 0.32}, "C_Q_MHz": {"r²SCAN": 4.49, "LAK": 4.27, "HSE06": 4.74}, "η": {"r²SCAN": 0.89, "LAK": 0.89, "HSE06": 0.89}}, {"nucleus": "⁷¹Ga of atom 43", "is": "the nearest metal to an H on metal", "neighbours": "O at 1.87, 1.93, 1.94 and 1.95 Å; H at 1.78 Å; nearest metal Ga at 3.02 Å", "from_the_defect_Å": 1.78, "in_the_perfect_film": "O at 1.81, 1.82, 1.87 and 1.91 Å; nearest metal Ga at 2.93 Å", "moved_from_there_Å": 0.34, "in_the_perfect_film_in_r²SCAN": {"C_Q_MHz": 21.8, "η": 0.1}, "C_Q_MHz": {"r²SCAN": 20.1, "LAK": 20.3, "HSE06": 20.5}, "η": {"r²SCAN": 0.39, "LAK": 0.39, "HSE06": 0.38}}, {"nucleus": "⁷¹Ga of atom 53", "is": "the nearest metal to an H on metal", "neighbours": "O at 1.84, 1.84 and 1.88 Å; H at 1.65 Å; nearest metal In at 3.18 Å", "from_the_defect_Å": 1.65, "in_the_perfect_film": "O at 1.83, 1.84, 1.88 and 1.89 Å; nearest metal In at 3.15 Å", "moved_from_there_Å": 0.17, "in_the_perfect_film_in_r²SCAN": {"C_Q_MHz": -16.8, "η": 0.83}, "C_Q_MHz": {"r²SCAN": -11.0, "LAK": -11.1, "HSE06": -11.4}, "η": {"r²SCAN": 0.87, "LAK": 0.84, "HSE06": 0.93}}], "other_atoms_within_4_Å": {"columns": "the atom (and its neighbours), its distance from the defect in Å, C_Q in MHz in the perfect film in r²SCAN, the same here in r²SCAN, LAK and HSE06, and η here in r²SCAN", "rows": ["Zn 67 (3 O and 1 H, was 4 O) 1.66 9.1 16.7 17.2 17.1 0.42", "In 28 (5 O and 1 H, was 5 O) 1.85 247 -213 -213 -222 0.60", "O 96 (InGa2, was In2Ga2) 2.32 2.66 3.89 3.62 4.11 0.85", "O 98 (InGaZn2, was GaZn2) 2.47 4.36 -2.57 -2.42 -2.66 0.51", "O 161 (InGaZn) 2.54 2.64 3.51 3.27 3.65 0.42", "O 145 (Ga2Zn, was InGa2Zn) 2.62 3.76 4.82 4.45 5.05 0.67", "Zn 68 (5 O, was 4 O) 2.65 44.4 36.7 37.3 36.8 0.47", "O 152 (In2Zn2) 2.66 2.96 -2.22 -2.10 -2.39 0.62", "O 144 (In2Ga2) 2.71 2.50 3.97 3.72 4.15 0.64", "O 97 (In2Ga2) 2.72 -2.11 -2.31 -2.21 -2.37 0.77", "O 131 (In2Ga, was In3) 2.74 5.72 5.53 5.07 5.81 0.20", "In 16 (5 O, was 6 O) 2.77 -249 202 200 212 0.92", "O 163 (In3Zn) 2.80 -2.29 1.89 1.80 -1.97 0.94", "In 26 (5 O, was 6 O) 2.81 195 258 256 272 0.47", "O 134 (In2Ga2) 2.82 4.92 4.98 4.76 5.11 0.26", "O 100 (In2Ga) 2.87 4.09 3.67 3.50 3.81 0.57", "O 143 (InGa2) 3.03 6.16 6.29 5.89 6.52 0.43", "In 11 (5 O, was 6 O) 3.05 255 314 311 331 0.62", "O 111 (In3Zn, was In4Zn) 3.22 -1.73 -2.22 -2.12 -2.33 0.14", "Ga 56 (4 O) 3.26 -28.8 -19.4 -19.3 -20.1 0.54", "O 86 (InGaZn2) 3.26 1.88 2.22 2.21 2.28 0.78", "O 148 (In2Ga2, was In2Ga) 3.28 3.20 -1.79 -1.74 -1.84 0.66", "Ga 48 (4 O) 3.30 18.5 16.8 16.8 17.4 0.98", "Ga 46 (5 O) 3.35 19.1 15.7 15.7 16.1 0.88", "O 165 (In2Ga) 3.36 5.04 4.40 4.11 4.58 0.85", "O 137 (In2GaZn, was In2Ga) 3.45 4.05 3.00 2.82 3.15 0.81", "O 129 (InGaZn2) 3.55 -2.65 -2.30 -2.22 -2.39 0.74", "O 112 (In2Ga) 3.62 5.34 5.25 4.88 5.50 0.54", "O 106 (In2Ga) 3.78 3.36 3.73 3.45 3.88 0.49", "In 22 (6 O) 3.81 292 254 252 266 0.45", "Zn 62 (5 O) 3.83 -14.3 -22.9 -23.2 -23.7 0.68", "Ga 58 (5 O) 3.84 24.8 -19.5 -19.6 -20.3 0.91", "In 21 (5 O) 3.89 264 270 268 284 0.65", "O 87 (In2Zn2) 3.93 -2.59 -3.07 -2.81 -3.24 0.65", "O 136 (InGaZn) 3.98 6.76 5.51 5.19 5.67 0.50"]}, "run_times": ["r²SCAN ground state, with core levels and field gradients, in VASP, 2 runs (174 to 175 atoms): 701 to 928 s each on 16 vCPUs (AMD EPYC, Intel Xeon).", "LAK ground state, with core levels and field gradients, in VASP (175 atoms): 961 s on 16 vCPUs (AMD EPYC).", "HSE06 ground state, with core levels and field gradients, in VASP (175 atoms): 4,233 s on 16 vCPUs (Intel Xeon)."]}